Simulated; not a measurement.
{"formula": "BaAgTeF", "space_group": "P4/nmm", "property": "point defect", "of": {"defect": "Sr on Ag's site"}, "method": {"name": "HSE06 supercell at one k-point, with the atoms held where r²SCAN+rVV10 left them after a search in PBEsol, and corrected for its size", "program": "VASP 6.6.1, with our DFT code for the band gap and the permittivities, and pydefect 0.10.1 for the correction"}, "notes": ["Charges from +1 to −3 were calculated, in a supercell of 48 atoms whose images lie 10.1 Å apart. There, at one mean-value k-point, away from Γ, VASP relaxed 18 defect structures with PBEsol, and then, with r²SCAN+rVV10, the best at each charge that the defect held. A relaxation stops, often at its first step in the second functional, once it is predicted to gain under 4 meV more in the first or 8 meV in the second, and that gain is counted. One that runs out of steps may have up to 50 meV left. The size correction (after Kumagai and Oba) uses a static permittivity of 12.3 to 13.2 by axis.", "This Sr has its usual valence at a charge of +1, so at −1 the last electrons may be trapped on the host's atoms beside it. Only the nearest neighbours are listed, so longer bonds may be left out.", "The remaining notes are on the crystal's structure and ground state.", "r²SCAN+rVV10 puts Cu's and Ag's filled d levels too high, so such a compound's gap is typically 0.6 to 1.1 eV too narrow, and can close.", "With spin–orbit coupling a gap in r²SCAN+rVV10 is usually too narrow, so it needn't be nearer the real one than the gap without."], "caution": "Some of these results are doubtful; see the notes after them.", "values": {"host_band_gap_eV": 2.52, "stable_charges": null, "transition_levels": [{"charges": "+1/-1", "above_valence_band_eV": null, "below_conduction_band_eV": null}]}, "structure": {"origin_choice": 2, "cell": {"a": 4.529, "c": 9.544}, "sites": [["Ag", "2a", 0.75, 0.25, 0], ["Ba", "2c", 0.25, 0.25, 0.3538], ["Te", "2c", 0.25, 0.25, 0.8129], ["F", "2b", 0.75, 0.25, 0.5]], "relaxed_in": "r²SCAN+rVV10", "starting_structure": "a calculated one from the Materials Project"}, "ground_state": {"method": "r²SCAN+rVV10", "program": "our DFT code", "energy_above_hull_meV_per_atom": 0, "magnetic_order": "none"}, "notes_on_the_results": {"notes": ["VASP then ran HSE06 on six of the defect's structures and on the perfect cell, with the atoms held. Those are the states that were stable in r²SCAN or might become so, and the hybrid hasn't tested any other charge. The valence-band top is the perfect cell's highest level, moved by r²SCAN's step from its k-point to the true top, and the gap of 2.5 eV is HSE06's by our DFT code. These values leave out spin–orbit coupling, which narrows the ground state's gap by 0.20 eV.", "As the Fermi level rises through the gap, the defect's charge seems to go from +1 to −1. (+1/−1) isn't settled: at a charge of 0, the study in r²SCAN, with self-interaction taken out, traps its electron, and the hybrid binds it less than that study does, and by under 0.6 eV if at all, on a structure from that study. Whatever that state's energy, the charges +1 and −1 cross 2.24 eV above the valence-band top and 0.28 eV below the conduction-band bottom, so the donor level is at least that deep. The charge of −1 may not be stable at all, since the state at a charge of 0 may lie lower.", "Counting from the valence-band top, the study from r²SCAN+rVV10's energies, in the same gap, has (+1/0) at 1.90 eV; (0/−1) unsettled at 2.29 eV. That study's energy at a charge of 0 isn't plain r²SCAN's, whose self-interaction tends to spread a carrier. The trapped electron's energy is taken from its orbital, as calculated in the same structure without that carrier. Not all of that study's levels are settled.", "At a charge of +1, it has 4 Te at 3.02 Å and 4 Ag at 3.34 Å, where Ag had 4 Te at 2.88 Å and 4 Ag at 3.20 Å. At a charge of −1, it has 4 Te at 3.03 to 3.15 Å and 5 Ag at 3.16 to 3.55 Å, where Ag had 4 Te at 2.88 Å and 4 Ag at 3.20 Å, and lies 0.4 Å off the site, and one Ag atom has moved 1.0 Å towards the defect's site.", "With self-interaction taken out, the study in r²SCAN traps an electron 0.62 eV from the conduction-band bottom, at a charge of 0. Methods can differ by half an eV or more on such a carrier, even on one structure.", "These further numbers aren't settled. A state at a charge of 0 isn't counted, since a carrier is bound less than in r²SCAN with its self-interaction taken out. If it is counted, then by HSE06's own states, at +1, 0, −1, −2 and −3, the metastable (+1/0) lies 0.27 eV below the conduction-band bottom.", "HSE06 often makes so wide a gap too narrow, by a few tenths of an eV or, in the widest, by over 2 eV, so levels may lie further from one edge or both than is given, and one just inside the true gap may be missed."], "on_the_method": {"known_error": "Twenty donors' levels were 0.13 eV from measured ones on average, but the eight deeper than 0.1 eV were 0.3 off and the worst 1.2."}}, "run_times": {"this_property": ["Our DFT code, r²SCAN single point, 2 runs (8 atoms): 11 s (75 k-points) and 11 s (192 k-points) on 4 vCPUs (AMD EPYC).", "Our DFT code, r²SCAN single point with band energies, 2 runs (8 atoms, 75 k-points): 9 s (bands at 3 k-points) and 17 s (bands at 58 k-points) on 4 vCPUs (AMD EPYC).", "Our DFT code, HSE06 single point with band energies (8 atoms, 75 k-points, bands at 2 k-points): 44 s on 16 vCPUs (AMD EPYC).", "Our DFT code, r²SCAN single point with band energies (8 atoms, 147 k-points, bands at 4 k-points): 9 s on 4 vCPUs (AMD EPYC).", "Our DFT code, r²SCAN DFPT Γ-point phonons, permittivity and Born charges with their ground state (8 atoms, 72 k-points, further k-points of its own for the field's response): 36 s on 16 vCPUs (AMD EPYC).", "pydefect, finite-size charge corrections, 30 runs: 2 to 3 s each on 4 vCPUs, summing to 70 s.", "Its runs, timed or not, include those on the perfect crystal, and the semilocal search for the defect's structures."]}}